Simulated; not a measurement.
{"formula": "Ti2Au6Zn", "space_group": "C2/m", "property": "Mössbauer parameters", "of": {"nucleus": "197Au"}, "method": {"name": "r²SCAN", "program": "dft", "known_error": "Those of linear gold(I) were 11 to 38% too small, and those of square-planar gold(III) up to 1.9 mm/s off, most of all where the measured one is near zero."}, "notes": ["Spin–orbit coupling is left out, which can move the gradients at and beside Au. In our tests it moved some heavy elements' by next to nothing, and Bi's in Bi₂Se₃ by over half.", "The line was fitted to shifts from −1.47 to +2.45 mm/s, so one outside that range may be further off."], "values": {"sites": {"Au1": {"isomer_shift_mm_per_s": null, "quadrupole_splitting_mm_per_s": -1.39, "Vzz_1e21_V_per_m2": -12.1, "asymmetry": 0.73, "Vzz_axis": "along its bonds to Au and Zn"}, "Au2": {"isomer_shift_mm_per_s": null, "quadrupole_splitting_mm_per_s": -1.26, "Vzz_1e21_V_per_m2": -11.2, "asymmetry": 0.62, "Vzz_axis": "at 82° to its shortest bond (to Ti)"}}}, "structure": {"cell": {"a": 4.841, "b": 14.732, "c": 4.843, "beta": 119.02}, "sites": [["Ti", "4g", 0, 0.1634, 0], ["Au", "4i", 0.3243, 0, 0.1698], ["Au", "8j", 0.167, 0.3327, 0.3293], ["Zn", "2c", 0, 0, 0.5]], "relaxed_in": "r²SCAN", "starting_structure": "a calculated one from the Alexandria database"}, "ground_state": {"method": "r²SCAN", "program": "dft", "energy_above_hull_meV_per_atom": 39, "magnetic_order": "none"}, "notes_on_the_results": {"notes": ["The parameters are for atoms at rest. Velocities are for the γ ray of 77.3 keV. The splitting has the sign of eQVzz, for the ground level's tabulated quadrupole moment Q of +547 mb (Stone, IAEA, INDC(NDS)-0833, 2021). A site's number counts its element's sites in the structure's order.", "At Au1 the isomer shift comes out as +2.18 mm/s.", "At Au2 the isomer shift comes out as +3.26 mm/s.", "By Löwdin's projections in the DFT code, Au1's d orbitals hold 9.71 electrons, and dxy + dx²−y² − (dxz + dyz)/2 − dz² is +0.01, with z along the axis of Vzz; Au2's d orbitals hold 9.63 electrons, and dxy + dx²−y² − (dxz + dyz)/2 − dz² is +0.03, with z along the axis of Vzz. These counts move charge from anions to cations, so they compare only between sites with like neighbours, and to about 0.03 electron. A positive imbalance makes Vzz more positive, but uneven p orbitals, which aren't counted, often outweigh it.", "The isomer shift is against a source in Pt, from the density at the nucleus by a straight line that is fitted to the measured shifts of 12 sites. It misses those by nearly a fifth of their range, so the shift isn't given as a value."]}, "run_times": {"this_property": ["r²SCAN single point with electric field gradients (9 atoms, 3,024 k-points): 2.0 min on 16 vCPUs (Intel Xeon).", "r²SCAN single point with electric field gradients on a coarser k-mesh as a check (9 atoms, 1,404 k-points): 2.8 min on 4 vCPUs (Intel Xeon).", "r²SCAN single point (9 atoms, 600 k-points): 19 s on 16 vCPUs (AMD EPYC).", "Together these used 49 vCPU-minutes."]}}